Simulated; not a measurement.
{"material": "amorphous SiO₂/largely crystalline HfO₂ with an oxide layer of 75% Ho and 25% Ba", "family": "dipole layers between amorphous silica and largely crystalline hafnia", "design": {"dopant": "Ba", "codopant": "Ho", "share": 75}, "added_cations_1e14_per_cm2": {"Ba": 1.81, "Ho": 5.44}, "method": "Learned potentials made this structure. NEP89 quenched the two films, and PET-MAD relaxed them, and then, with every mass set to 25 u, melted the middle of the stack at 5000 K, held it at 3200 K for 4.5 ps, cooled it to 1400 K in 9 ps and then to 100 K, and relaxed it. r²SCAN in our DFT code at 500 eV (PAW, Γ point, dipole correction) then relaxed it for up to 12 steps, towards 0.12 eV/Å. Atoms tagged 0 stayed where the potentials put them, and those tagged 2 moved as one body. The undoped stacks' and crystalline oxides' values were calculated beforehand in our DFT code, with the same PAW files. A threshold shift is the vacuum step of a blank, which is the same stack with a layer of HfO₂, less this stack's. The learned potential is poor for open 4f shells, so it melted Y in place of Ho, and only the DFT relaxation tells the two apart. There Ho is trivalent, with its 4f electrons held in the core, so their levels are left out of the gap.", "check_against_measurements": "This method missed its check: for six elements, differences between mean shifts were 0.32 V off, where 0.25 was allowed and predicting no change gives 0.44. That supports a large change's direction, and not its size. The other quantities are unchecked. No measured shift was compared for Ba. No measured shift was compared for Ho.", "limits": "There is no silicon channel, gate metal or fixed charge, and the layer was put at the interface by hand. The potentials have no explicit long-range electrostatics. PET-MAD's energies favour large dipoles more than r²SCAN's do, so it probably exaggerates differences between layers. The slab's free faces can set its gap. The melt's height is fixed by an assumed volume for each oxide, which the added thickness mostly repeats.", "note": "This is one small glass. Its step scatters from glass to glass by 0.6 to 1.2 V, depending on the layer, so only the mean of many is a prediction. A state's shares are as our DFT code divides it among the atoms, and another division would give other shares.", "caution": "Some of these results are doubtful; see the notes after them.", "zero_of_the_shifts": "The blank only adds HfO₂ to HfO₂, which should shift nothing, yet its vacuum step lies 0.26 ± 0.05 V from that of the stack with no layer, for an unknown cause. So the zero of these shifts is unsure by about that much, and those from the blank were mostly more negative than the measured ones.", "threshold_shift_of_all_cells_V": {"mean": -0.553, "standard_error": 0.078, "cells": 128, "mean_from_the_stack_with_no_layer": -0.289}, "r2SCAN": {"vacuum_step_hafnia_less_silica_eV": -0.553, "slab_gap_eV": 4.016, "highest_filled_state_shares": {"O": 0.96, "Si": 0.0, "Hf": 0.04, "Ho": 0.0, "Ba": 0.0}, "lowest_empty_state_shares": {"O": 0.64, "Si": 0.04, "Hf": 0.05, "Ho": 0.21, "Ba": 0.06}, "threshold_shift_V": -1.276, "largest_force_left_eV_per_angstrom": 0.077, "dopants": {"Ba": {"effective_coordination_number": 5.16, "oxygen_bond_angstrom": 2.634, "share_of_its_oxygens_on_Si": 0.27, "share_of_its_oxygens_on_Hf": 0.73}, "Ho": {"effective_coordination_number": 4.69, "oxygen_bond_angstrom": 2.194, "share_of_its_oxygens_on_Si": 0.33, "share_of_its_oxygens_on_Hf": 0.67}}, "Si_O_Si_bridges": 44, "oxygens_on_one_Si": 8, "O_O_bonds": 0}, "structure_from_the_learned_potentials": {"cell_angstrom": [10.5, 10.5, 29.0], "elements": "O O Si O O Si O O O O Si Si O Si O O Si Si Si O Si O O O Si Si O O O O Si Si O O O O Si O O O O O Si O Si Si O Si O O O O Si O O O O O O O O Si O Si Si Si O O Si O O O O O Hf O O O O O O Hf Hf Hf Hf O Hf Hf O O O O O O O Hf O Hf O O O O O O Hf O Hf Hf O O Hf O Hf O O O O O Hf Hf Hf O O Hf O O O Hf O O O Hf Hf O O Hf O O O O Hf Hf O O O Ho O O O Ho Ba Ho O O Ho Ba O O Ho O O Ho O", "tags": "1001110011011110011100101001010001101000000101000011000101100111111101012112212121111221111122222121122112221122212211111111222211122122121122221111111111111111111", "positions_angstrom": [[9.082, 10.136, 11.959], [4.109, 6.675, 7.245], [1.584, 4.051, 7.768], [3.583, 0.784, 15.015], [5.794, 6.549, 11.248], [1.184, 4.385, 10.899], [2.352, 7.379, 5.492], [8.678, 5.124, 7.385], [3.533, 2.327, 9.716], [8.783, 3.114, 9.388], [1.629, 8.667, 6.212], [5.417, 6.484, 12.865], [9.72, 7.832, 11.061], [1.348, 9.284, 9.201], [1.171, 0.42, 14.623], [1.655, 8.47, 7.839], [7.398, 9.168, 8.301], [0.767, 7.453, 11.395], [2.612, 10.363, 14.103], [2.448, 3.714, 11.682], [3.836, 0.393, 6.07], [2.869, 3.189, 7.3], [1.193, 7.835, 12.917], [0.127, 3.354, 7.604], [2.566, 7.432, 13.667], [7.943, 5.652, 6.021], [7.91, 9.407, 5.201], [10.323, 9.791, 9.436], [6.96, 10.434, 7.381], [1.728, 8.26, 10.388], [5.672, 6.67, 7.665], [6.789, 10.482, 5.76], [5.194, 10.15, 5.52], [2.154, 0.148, 9.334], [5.496, 10.342, 12.981], [5.534, 3.272, 6.426], [9.27, 9.366, 10.58], [0.074, 8.82, 5.724], [6.182, 8.06, 8.361], [6.534, 6.389, 6.334], [7.602, 4.289, 5.149], [2.514, 9.981, 5.818], [3.943, 3.288, 6.071], [4.545, 0.078, 10.399], [9.007, 8.393, 5.927], [4.4, 0.456, 11.996], [3.984, 0.674, 7.676], [2.973, 6.073, 6.239], [8.116, 2.613, 7.052], [3.692, 1.853, 5.316], [10.237, 3.807, 11.36], [1.608, 4.359, 9.357], [9.042, 3.619, 7.9], [3.614, 4.779, 5.417], [7.008, 1.477, 5.116], [3.919, 7.241, 12.84], [8.846, 6.849, 5.374], [1.103, 5.911, 11.366], [7.656, 4.907, 10.697], [8.65, 8.45, 7.525], [5.913, 5.393, 8.633], [3.615, 0.798, 9.235], [8.025, 2.614, 12.001], [8.615, 3.582, 10.927], [3.86, 3.133, 11.084], [6.123, 5.261, 10.29], [2.769, 8.806, 14.602], [5.007, 4.176, 10.72], [7.038, 2.917, 5.886], [7.801, 9.406, 9.853], [1.665, 5.462, 6.99], [4.416, 2.072, 12.174], [0.418, 6.015, 23.878], [5.097, 6.205, 16.483], [2.646, 4.258, 19.71], [8.058, 7.756, 21.869], [5.338, 0.761, 22.064], [9.039, 7.519, 18.128], [8.102, 2.504, 23.823], [6.69, 9.544, 20.03], [0.412, 2.515, 23.883], [5.27, 9.504, 18.602], [2.444, 7.797, 19.777], [10.474, 6.036, 18.489], [5.298, 6.003, 18.676], [0.411, 9.518, 23.884], [6.81, 4.256, 23.451], [7.89, 7.843, 19.814], [9.161, 9.518, 20.167], [6.916, 4.916, 17.895], [1.403, 6.018, 19.977], [6.68, 6.012, 20.16], [8.058, 4.254, 21.865], [8.102, 9.501, 23.829], [5.337, 4.261, 22.061], [1.56, 7.766, 23.455], [0.087, 0.763, 22.067], [2.567, 0.756, 19.725], [2.808, 7.772, 21.868], [1.418, 2.55, 19.925], [9.23, 1.043, 18.14], [8.058, 0.753, 21.871], [5.337, 7.764, 22.063], [9.225, 2.501, 20.231], [5.248, 2.371, 18.387], [0.085, 7.766, 22.068], [4.222, 2.511, 22.35], [6.808, 7.756, 23.454], [6.524, 0.59, 18.011], [3.956, 2.514, 20.162], [1.558, 0.766, 23.458], [8.107, 6.0, 23.824], [9.473, 2.51, 22.352], [6.758, 2.613, 19.658], [5.661, 2.509, 23.878], [2.853, 9.517, 23.828], [0.197, 2.754, 15.912], [1.35, 4.382, 17.941], [7.884, 4.35, 19.749], [1.96, 1.816, 15.971], [10.458, 2.584, 18.501], [1.504, 1.213, 17.795], [4.023, 7.729, 18.528], [7.964, 0.728, 19.68], [2.809, 4.264, 21.865], [2.858, 6.016, 23.819], [2.856, 2.519, 23.826], [9.475, 6.01, 22.352], [7.708, 10.273, 14.756], [3.934, 9.576, 20.24], [1.52, 7.34, 17.737], [9.471, 9.513, 22.355], [6.807, 0.756, 23.455], [4.008, 0.747, 18.274], [5.665, 6.009, 23.875], [4.225, 6.012, 22.346], [9.241, 6.064, 20.212], [0.087, 4.26, 22.067], [3.93, 5.894, 20.232], [1.49, 9.533, 19.517], [1.563, 4.263, 23.453], [4.221, 9.513, 22.353], [5.66, 9.509, 23.881], [2.808, 0.77, 21.871], [5.56, 2.535, 16.359], [5.819, 0.45, 15.617], [6.529, 7.732, 18.213], [9.719, 5.951, 16.256], [4.191, 4.216, 18.241], [3.486, 7.658, 16.447], [9.37, 1.59, 13.72], [7.626, 6.543, 16.606], [2.42, 6.319, 14.827], [6.517, 7.358, 13.695], [4.714, 4.321, 15.456], [10.445, 9.507, 17.334], [5.266, 5.042, 13.537], [2.911, 10.453, 12.525], [7.305, 9.235, 12.984], [2.742, 3.529, 15.463], [4.948, 9.256, 16.552], [0.958, 4.841, 15.759], [9.369, 4.277, 18.375]]}, "structure_after_r2SCAN": {"cell_angstrom": [10.5, 10.5, 29.0], "elements": "O O Si O O Si O O O O Si Si O Si O O Si Si Si O Si O O O Si Si O O O O Si Si O O O O Si O O O O O Si O Si Si O Si O O O O Si O O O O O O O O Si O Si Si Si O O Si O O O O O Hf O O O O O O Hf Hf Hf Hf O Hf Hf O O O O O O O Hf O Hf O O O O O O Hf O Hf Hf O O Hf O Hf O O O O O Hf Hf Hf O O Hf O O O Hf O O O Hf Hf O O Hf O O O O Hf Hf O O O Ho O O O Ho Ba Ho O O Ho Ba O O Ho O O Ho O", "tags": "1001110011011110011100101001010001101000000101000011000101100111111101012112212121111221111122222121122112221122212211111111222211122122121122221111111111111111111", "positions_angstrom": [[9.097, 10.136, 11.968], [4.109, 6.675, 7.245], [1.584, 4.051, 7.768], [3.585, 1.059, 14.872], [5.834, 6.639, 11.227], [1.16, 4.388, 10.898], [2.352, 7.379, 5.492], [8.678, 5.124, 7.385], [3.541, 2.354, 9.691], [8.772, 3.136, 9.385], [1.629, 8.667, 6.212], [5.475, 6.633, 12.847], [9.753, 7.827, 11.043], [1.364, 9.292, 9.204], [1.176, 0.636, 14.523], [1.655, 8.47, 7.839], [7.398, 9.168, 8.301], [0.799, 7.459, 11.378], [2.619, 10.592, 14.007], [2.405, 3.67, 11.668], [3.836, 0.393, 6.07], [2.869, 3.189, 7.3], [1.239, 7.892, 12.879], [0.127, 3.354, 7.604], [2.64, 7.619, 13.632], [7.943, 5.652, 6.021], [7.91, 9.407, 5.201], [10.345, 9.803, 9.459], [6.96, 10.434, 7.381], [1.764, 8.242, 10.36], [5.672, 6.67, 7.665], [6.789, 10.482, 5.76], [5.194, 10.15, 5.52], [2.178, 0.152, 9.345], [5.507, 10.427, 12.964], [5.534, 3.272, 6.426], [9.279, 9.357, 10.589], [0.074, 8.82, 5.724], [6.182, 8.06, 8.361], [6.534, 6.389, 6.334], [7.602, 4.289, 5.149], [2.514, 9.981, 5.818], [3.943, 3.288, 6.071], [4.605, 0.12, 10.36], [9.007, 8.393, 5.927], [4.449, 0.539, 11.941], [3.984, 0.674, 7.676], [2.973, 6.073, 6.239], [8.116, 2.613, 7.052], [3.692, 1.853, 5.316], [10.198, 3.842, 11.356], [1.589, 4.373, 9.355], [9.042, 3.619, 7.9], [3.614, 4.779, 5.417], [7.008, 1.477, 5.116], [4.001, 7.437, 12.817], [8.846, 6.849, 5.374], [1.128, 5.911, 11.384], [7.619, 4.922, 10.7], [8.65, 8.45, 7.525], [5.913, 5.393, 8.633], [3.63, 0.818, 9.232], [7.969, 2.613, 11.955], [8.578, 3.605, 10.916], [3.848, 3.18, 11.055], [6.098, 5.32, 10.297], [2.779, 9.039, 14.501], [4.907, 4.312, 10.709], [7.038, 2.917, 5.886], [7.823, 9.415, 9.84], [1.665, 5.462, 6.99], [4.508, 2.152, 12.106], [0.391, 6.429, 23.721], [5.095, 6.626, 16.379], [2.632, 4.672, 19.552], [8.031, 8.17, 21.712], [5.31, 1.175, 21.907], [9.018, 7.911, 17.946], [8.075, 2.918, 23.666], [6.668, 9.944, 19.898], [0.385, 2.929, 23.726], [5.242, 9.893, 18.481], [2.402, 8.211, 19.635], [10.459, 6.441, 18.311], [5.304, 6.412, 18.541], [0.384, 9.932, 23.727], [6.783, 4.67, 23.294], [7.886, 8.25, 19.653], [9.146, 9.926, 19.984], [6.946, 5.344, 17.738], [1.388, 6.405, 19.816], [6.675, 6.414, 20.016], [8.031, 4.667, 21.708], [8.075, 9.915, 23.672], [5.31, 4.675, 21.904], [1.533, 8.18, 23.298], [0.06, 1.177, 21.91], [2.542, 1.165, 19.582], [2.781, 8.186, 21.711], [1.406, 2.971, 19.782], [9.197, 1.454, 17.978], [8.031, 1.166, 21.714], [5.31, 8.178, 21.906], [9.212, 2.895, 20.074], [5.223, 2.751, 18.257], [0.058, 8.179, 21.911], [4.195, 2.925, 22.193], [6.781, 8.17, 23.296], [6.493, 0.975, 17.867], [3.944, 2.925, 20.0], [1.531, 1.18, 23.301], [8.08, 6.414, 23.667], [9.446, 2.924, 22.195], [6.752, 3.026, 19.492], [5.634, 2.923, 23.721], [2.826, 9.931, 23.671], [0.204, 3.05, 15.704], [1.344, 4.795, 17.758], [7.886, 4.755, 19.591], [1.969, 2.114, 15.824], [10.442, 2.967, 18.369], [1.481, 1.606, 17.659], [4.018, 8.12, 18.438], [7.939, 1.131, 19.526], [2.782, 4.678, 21.708], [2.832, 6.43, 23.662], [2.829, 2.933, 23.669], [9.448, 6.424, 22.194], [7.7, 10.465, 14.787], [3.9, 9.998, 20.09], [1.508, 7.791, 17.635], [9.444, 9.926, 22.198], [6.78, 1.17, 23.298], [3.976, 1.141, 18.114], [5.638, 6.423, 23.718], [4.198, 6.426, 22.189], [9.233, 6.479, 20.04], [0.06, 4.674, 21.91], [3.921, 6.272, 20.077], [1.46, 9.955, 19.387], [1.536, 4.677, 23.296], [4.194, 9.927, 22.196], [5.633, 9.923, 23.724], [2.781, 1.184, 21.714], [5.521, 2.88, 16.23], [5.801, 0.793, 15.544], [6.523, 8.141, 18.062], [9.727, 6.308, 16.129], [4.199, 4.614, 18.054], [3.464, 8.013, 16.382], [9.381, 1.748, 13.7], [7.613, 6.944, 16.446], [2.515, 6.545, 14.83], [6.614, 7.474, 13.675], [4.658, 4.692, 15.478], [10.408, 9.9, 17.197], [5.29, 5.205, 13.524], [2.925, 10.608, 12.425], [7.327, 9.393, 13.053], [2.735, 3.825, 15.377], [4.878, 9.635, 16.442], [0.923, 5.122, 15.625], [9.377, 4.663, 18.225]]}, "notes_on_the_results": {"known_limit": "Where our DFT code holds a lanthanide's 4f shell in the core, it uses pslibrary's PAW files with an added f projector. That projector was set by agreement with VASP, so a repeat in VASP isn't wholly independent. "}, "run_times": ["melt and quench of 2 cells with the learned potential PET-MAD, 64 runs (163 atoms): 2,783 to 5,676 s each on 4 vCPUs (AMD EPYC, Intel Xeon).", "r²SCAN relaxation in our DFT code, 128 runs (163 atoms): 131 to 1,271 s each on 16 vCPUs (AMD EPYC, Intel Xeon).", "HSE06 single point in our DFT code, 4 runs (163 atoms): 660 to 1,453 s each on 16 vCPUs (Intel Xeon)."]}